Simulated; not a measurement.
{"formula": "Pd2CuZn3", "space_group": "P4/mmm", "property": "orbital make-up of the electronic states", "method": {"name": "r²SCAN, with Löwdin's projections of the states", "program": "our DFT code", "known_error": "In our tests on 61 crystals, our DFT code and VASP agreed within 0.05 eV on a centre and 1 point on a share nine times in ten, but another choice of orbitals often changes a share by 10 to 60% of itself, and typically moves a centre by 0.1 eV, or by 0.3 for an early metal's d and 0.7 for a metal's p."}, "notes": ["Our DFT code projects the states on free atoms' orbitals, made orthogonal by Löwdin's method, and our own script averages over energy, so counts and shares are approximate.", "A shell's centre is the mean energy of the middle 80% of its filled states, over all its element's atoms, and its marks are the means around their 10% and 90% points. Its count includes its share of the bonds, so a formally empty shell has one too.", "In our tests against measurement (in arXiv:1505.05245 and arXiv:2007.11150), r²SCAN put the d states of Zn and Cd 1.6 to 3.2 eV too high.", "Energies are from the Fermi level, and states are counted down to −12 eV, or −17 for Zn 3d. A shell may have gaps between its marks, so its centre is a mean and needn't be a level. Weight in a distant band can pull a mark far out, and the centre too.", "Densities of states are of both spins, and are converged to about 5%, except beside narrow peaks and in dips. Those at the Fermi level are averaged over about 0.1 eV, so beside a steep edge they take in its tail."], "caution": "Some of these results are doubtful; see the notes after them.", "values": {"filled_shells": {"Pd 4d": {"electrons_per_atom": 9.6, "centre_eV": -3.36, "lower_mark_eV": -5.6, "upper_mark_eV": -2.0}, "Cu 3d": {"electrons_per_atom": 9.8, "centre_eV": -3.39, "lower_mark_eV": -4.6, "upper_mark_eV": -2.6}, "Zn 3d": {"electrons_per_atom": 10.0, "centre_eV": -7.58, "lower_mark_eV": -8.0, "upper_mark_eV": -6.8}}, "states_at_the_fermi_level_per_eV_per_atom": 0.26, "mean_states_per_eV_per_atom_in_ranges_from_the_fermi_level": {"−1.5 to 0 eV": 0.29, "−0.3 to 0 eV": 0.25, "0 to 0.3 eV": 0.3, "0 to 1.5 eV": 0.27}, "shares_at_the_fermi_level_percent": {"Pd 4d": 21, "Cu 3d": 5, "Zn 3d": 1, "the rest": 73}, "states_at_the_fermi_level_per_eV_per_atom_of_its_element": {"Pd 4d": 0.16, "Cu 3d": 0.076, "Zn 3d": 0.007}}, "structure": {"cell": {"a": 2.942, "c": 9.321}, "sites": [["Pd", "2g", 0, 0, 0.3285], ["Cu", "1a", 0, 0, 0], ["Zn", "1d", 0.5, 0.5, 0.5], ["Zn", "2h", 0.5, 0.5, 0.1548]], "relaxed_in": "r²SCAN", "starting_structure": "a calculated one from the Alexandria database"}, "ground_state": {"method": "r²SCAN", "program": "our DFT code", "energy_above_hull_meV_per_atom": 15, "magnetic_order": "none"}, "notes_on_the_results": {"notes": ["Within 1.5 eV of the Fermi level the density of states, per eV and atom and averaged over about 0.1 eV, is highest (0.34) at −1.25 eV. Within 1.5 eV of the Fermi level it is lowest (0.23) at the upper end of that range.", "The rest of the states lies in shells that aren't named, such as most elements' outer s, or in no orbital, as between the atoms. At the Fermi level it is so large that the named shells are a poor description. Most metals' empty p shells aren't projected on, so their neighbours' counts and shares take in part of that weight."]}, "run_times": {"this_property": ["Our DFT code, r²SCAN single point with density of states (6 atoms, 576 k-points, 3,388-point k-mesh for the density of states): 23 s on 4 vCPUs (AMD EPYC)."]}}